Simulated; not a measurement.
{"material": "Pnma Ni₂Si(101) on R-3m Sb(0001)", "family": "joints between two conductors", "design": {"substrate": "Sb", "film": "Ni2Si", "fit": 1}, "method": "One abrupt interface between two stoichiometric slabs in vacuum, at 0 K, with the film strained to the substrate. Indices are on the axes of each space group's standard setting. Each crystal was relaxed beforehand in r²SCAN+rVV10 in VASP. The learned potential PET-MAD ranked its faces and endings, and with D3 chose the arrangement, and but for magnetic metals and some other magnets set the film's thinning and inner displacements and each slab's far face, which DFT holds as they are. r²SCAN+rVV10 in our DFT code (PAW, 480 eV, dipole correction) relaxed up to 6 Å on each side of the interface, and the same atoms of each slab alone, for up to three pairs of endings. The values are those of the pair with the highest work of separation less the cost of its two cuts, which is the potential's less what the bare slabs gain in DFT.", "check_against_measurements": {"summary": "The works were compared with published values for 30 pairs. The 6 pairs of solid elements, whose values rest on estimated surface energies, were 0.27 J/m² off (root mean square), but the 24 of a metal on a carbide, nitride or boride, mostly measured as liquid drops and then raised by 28% (the median by which the solid metals' calculated surface energies exceed their liquids' measured surface tensions), were 1.3 J/m² too high on average, and their differences hardly beat predicting none (1.15 against 1.26 J/m²). The work functions of 41 faces, nearly all of elements, were 0.31 eV off, and 0.11 eV too low on average. Works between other compounds, and the distance, are unchecked. About a fifth of the library was added after this comparison: most of its magnets, ordered alloys and semimetals, every crystal of over 24 atoms, and those with Pr, Nd or a noble gas.", "properties": {"work of separation": {"bar": "missed, with an error in a change of 1.18 J/m², against a bar of 0.45 and 1.44 for predicting no change", "least_change_taken_as_resolved": "1.45 J/m²"}, "contact potential": {"bar": "missed, with an error in a change of 0.41 eV, against a bar of 0.30 and 0.82 for predicting no change", "least_change_taken_as_resolved": "0.45 eV"}}}, "warnings": ["Nothing tests how far the two crystals would react in time, or whether this interface could be grown. Other faces, endings or oxygen contents can give very different values."], "caution": "Some of these results are doubtful; see the notes after them.", "substrate": {"formula": "Sb", "space_group": "R-3m", "lattice_lengths_A": [4.33, 4.33, 11.337], "face": "(0001)", "cells_in_the_ending": 1, "outer_planes_before_relaxing": "Sb, Sb at 1.5 Å", "bare_work_function_eV": 4.25}, "film": {"formula": "Ni2Si", "space_group": "Pnma", "lattice_lengths_A": [4.913, 3.698, 6.996], "face": "(101)", "cells_in_the_ending": 1, "outer_planes_before_relaxing": "NiSi, Ni₂Si at 0.7 Å, Ni at 1.2 Å, NiSi at 2.2 Å", "on_the_relaxed_bare_face": "each element's outermost atom lies at a depth of 0.0 Å for Si and 0.2 Å for Ni", "note": "The lattice lengths are the unstrained crystal's, and the bare levels the strained film's.", "bare_work_function_eV": 4.99}, "fit": "2 cells of Ni₂Si(101) on 4 of Sb(0001), with [010] along [10-10], in 64.9 Å² and 104 atoms; the film is strained by +1.4% and +1.3% in the plane and −1.6% along its normal", "values": {"work_of_separation_J_per_m2": 1.53, "shortest_distance_across_A": 2.45, "contact_potential_eV": 0.73}, "standard_errors": {"work_of_separation_J_per_m2": 0.03, "contact_potential_eV": 0.02, "shortest_distance_across_A": 0.03}, "definitions": {"work_of_separation_J_per_m2": "The energy to part the interface into two relaxed slabs, with the film still strained.", "shortest_distance_across_A": "The shortest distance between an atom of the substrate and one of the film.", "contact_potential_eV": "The film's work function less the substrate's, on the bare faces that join.", "standard_errors": "Rough allowances for tied endings, a field in a slab, charge in r²SCAN's bands or a semimetal's gap on the k-mesh. They aren't statistical, and leave out the method's own error."}, "search": ["the learned potential PET-MAD, with D3's dispersion, relaxed 48 placings of 3 pairs of endings, and has a work of separation of 1.75 J/m² for this one", "Sb ends, before relaxing and in one cell of its face, in Sb, Sb at 1.5 Å", "Ni₂Si ends, before relaxing and in one cell of its face, in NiSi, Ni₂Si at 0.7 Å, Ni at 1.2 Å, NiSi at 2.2 Å"], "other_endings": ["in the same DFT with Ni₂Si ending in NiSi, Ni₂ at 0.5 Å, NiSi at 1.0 Å, NiSi at 2.1 Å, which ranks 0.05 J/m² behind: contact potential +0.69 eV and work of separation 1.47 J/m², with a bare work function of 4.94 eV for Ni₂Si and Ni–Sb nearest across (its joined cell's furthest atom, of Sb, moved 0.34 Å)", "in the same DFT with Ni₂Si ending in Ni₂Si, NiSi at 0.8 Å, NiSi at 1.8 Å, Ni₂Si at 2.4 Å, which ranks 0.52 J/m² behind: contact potential +0.42 eV and work of separation 1.17 J/m², with a bare work function of 4.67 eV for Ni₂Si and Ni–Sb nearest across (its joined cell's furthest atom, of Sb, moved 0.46 Å)", "another pair of endings ties with the first, in this ranking or in the potential's alone, so its values could have come first"], "bonding": "shortest distance across 2.45 Å (Ni–Sb, the film's atom first); contacts within 1.17 times their covalent radii and 0.7 Å of both atoms' shortest: Ni–Sb 16.9 per nm² at 2.45–2.82 Å, Si–Sb 3.1 per nm² at 2.68–2.70 Å", "structure": {"cell_A": [[0.0, 7.499, 0.0], [-8.659, 0.0, 0.0], [0.0, 0.0, 38.4]], "symbols": "Sb Sb Sb Sb Sb Sb Sb Sb Sb Sb Sb Sb Sb Sb Sb Sb Sb Sb Sb Sb Sb Sb Sb Sb Sb Sb Sb Sb Sb Sb Sb Sb Si Ni Ni Ni Si Ni Ni Si Ni Ni Ni Si Si Ni Ni Ni Si Ni Ni Si Ni Ni Ni Si Si Ni Ni Ni Si Ni Ni Si Ni Ni Ni Si Si Ni Ni Ni Si Ni Ni Si Ni Ni Ni Si Si Ni Ni Ni Si Ni Ni Si Ni Ni Ni Si Si Ni Ni Ni Si Ni Ni Si Ni Ni Ni Si", "substrate_atoms": 32, "positions_from_the_learned_potential_A": [[-4.33, 0.01, 6.51], [-2.16, 1.25, 8.01], [-4.32, 2.5, 10.33], [-2.16, 3.75, 11.82], [-2.16, 1.25, 14.08], [-4.31, 2.5, 15.56], [-4.03, 0.11, 17.73], [-2.05, 1.41, 19.64], [-6.49, 3.75, 6.51], [-4.33, 5.0, 8.01], [-6.49, 6.25, 10.33], [-4.33, 7.5, 11.82], [-4.33, 5.0, 14.08], [-6.48, 6.3, 15.62], [-7.3, 4.32, 18.64], [-4.55, 5.15, 19.15], [-8.66, 0.01, 6.51], [-6.49, 1.25, 8.01], [-8.65, 2.5, 10.33], [-6.49, 3.75, 11.82], [-6.49, 1.25, 14.08], [-0.04, 2.51, 15.61], [-8.42, 7.46, 18.25], [-6.19, 1.6, 18.9], [-2.16, 3.75, 6.51], [-8.66, 5.0, 8.01], [-2.16, 6.25, 10.33], [-0.0, 7.5, 11.82], [-8.66, 5.0, 14.08], [-2.17, 6.18, 15.63], [-2.39, 3.65, 17.61], [-1.54, 5.18, 20.03], [-1.84, 5.17, 31.89], [-3.49, 3.3, 31.61], [-8.2, 5.17, 31.32], [-6.13, 3.29, 31.33], [-4.86, 5.17, 31.27], [-1.21, 3.3, 30.8], [-2.96, 5.17, 29.89], [-7.82, 3.3, 29.86], [-6.49, 5.17, 29.54], [-4.6, 3.3, 29.42], [-0.52, 5.17, 29.07], [-2.27, 3.3, 28.76], [-4.71, 5.18, 28.08], [-6.49, 3.3, 27.8], [-2.39, 5.17, 27.42], [-0.43, 3.3, 27.38], [-7.73, 5.17, 27.22], [-4.06, 3.3, 26.92], [-5.75, 5.17, 26.03], [-2.08, 3.3, 25.72], [-0.71, 5.17, 25.57], [-7.41, 3.3, 25.52], [-3.37, 5.17, 25.16], [-5.09, 3.31, 24.85], [-7.52, 5.18, 24.21], [-0.62, 3.32, 23.85], [-5.21, 5.18, 23.47], [-3.24, 3.32, 23.44], [-1.95, 5.18, 23.21], [-6.87, 3.31, 23.03], [-8.57, 5.21, 22.17], [-4.91, 3.27, 21.86], [-3.63, 5.16, 21.52], [-1.55, 3.19, 21.53], [-6.27, 5.19, 21.12], [-7.94, 3.28, 21.04], [-1.84, 1.42, 31.89], [-3.49, 7.05, 31.61], [-8.2, 1.42, 31.32], [-6.13, 7.04, 31.33], [-4.86, 1.42, 31.27], [-1.21, 7.05, 30.8], [-2.96, 1.42, 29.89], [-7.82, 7.05, 29.86], [-6.49, 1.42, 29.54], [-4.6, 7.05, 29.42], [-0.52, 1.42, 29.07], [-2.27, 7.05, 28.76], [-4.71, 1.43, 28.08], [-6.49, 7.05, 27.8], [-2.39, 1.42, 27.42], [-0.43, 7.05, 27.38], [-7.73, 1.42, 27.22], [-4.06, 7.05, 26.92], [-5.75, 1.43, 26.04], [-2.08, 7.05, 25.73], [-0.71, 1.43, 25.55], [-7.42, 7.05, 25.53], [-3.35, 1.42, 25.16], [-5.1, 7.04, 24.86], [-7.48, 1.42, 24.21], [-0.63, 7.03, 23.87], [-5.2, 1.42, 23.55], [-3.27, 7.03, 23.46], [-1.93, 1.42, 23.26], [-6.88, 7.04, 23.01], [-8.54, 1.4, 22.21], [-4.91, 7.06, 21.83], [-3.59, 1.42, 21.65], [-1.6, 7.16, 21.58], [-6.23, 1.42, 21.34], [-7.89, 7.08, 20.93]], "relaxed_positions_A": [[-4.33, 0.01, 6.51], [-2.16, 1.25, 8.01], [-4.32, 2.5, 10.33], [-2.16, 3.75, 11.82], [-2.16, 1.25, 14.08], [-4.33, 2.49, 15.56], [-4.04, 0.14, 17.74], [-2.05, 1.44, 19.65], [-6.49, 3.75, 6.51], [-4.33, 5.0, 8.01], [-6.49, 6.25, 10.33], [-4.33, 7.5, 11.82], [-4.33, 5.0, 14.08], [-6.47, 6.29, 15.63], [-7.29, 4.36, 18.67], [-4.57, 5.19, 19.15], [-8.66, 0.01, 6.51], [-6.49, 1.25, 8.01], [-8.65, 2.5, 10.33], [-6.49, 3.75, 11.82], [-6.49, 1.25, 14.08], [-0.04, 2.51, 15.64], [-8.42, 7.47, 18.32], [-6.18, 1.64, 18.89], [-2.16, 3.75, 6.51], [-8.66, 5.0, 8.01], [-2.16, 6.25, 10.33], [0.0, 7.5, 11.82], [-8.66, 5.0, 14.08], [-2.16, 6.2, 15.64], [-2.48, 3.64, 17.65], [-1.6, 5.2, 20.06], [-1.82, 5.16, 31.96], [-3.46, 3.28, 31.68], [-8.18, 5.16, 31.4], [-6.1, 3.28, 31.4], [-4.84, 5.16, 31.35], [-1.19, 3.28, 30.87], [-2.94, 5.16, 29.97], [-7.8, 3.28, 29.93], [-6.47, 5.16, 29.61], [-4.58, 3.29, 29.49], [-0.49, 5.16, 29.15], [-2.25, 3.28, 28.83], [-4.69, 5.16, 28.16], [-6.46, 3.28, 27.88], [-2.37, 5.16, 27.49], [-0.41, 3.28, 27.45], [-7.71, 5.16, 27.3], [-4.04, 3.29, 26.99], [-5.71, 5.16, 26.1], [-2.04, 3.29, 25.82], [-0.66, 5.16, 25.65], [-7.37, 3.3, 25.55], [-3.28, 5.16, 25.16], [-5.04, 3.3, 24.92], [-7.55, 5.17, 24.2], [-0.67, 3.32, 23.92], [-5.23, 5.17, 23.54], [-3.26, 3.31, 23.45], [-1.96, 5.16, 23.15], [-6.89, 3.31, 23.05], [-8.56, 5.21, 22.16], [-4.93, 3.27, 21.89], [-3.67, 5.16, 21.54], [-1.54, 3.2, 21.57], [-6.25, 5.18, 21.16], [-7.94, 3.27, 21.03], [-1.82, 1.41, 31.96], [-3.46, 7.03, 31.68], [-8.18, 1.41, 31.4], [-6.1, 7.03, 31.4], [-4.84, 1.41, 31.35], [-1.19, 7.03, 30.87], [-2.94, 1.41, 29.97], [-7.8, 7.03, 29.93], [-6.47, 1.41, 29.61], [-4.58, 7.04, 29.49], [-0.49, 1.41, 29.15], [-2.25, 7.03, 28.83], [-4.69, 1.41, 28.16], [-6.46, 7.03, 27.88], [-2.37, 1.41, 27.49], [-0.41, 7.03, 27.45], [-7.71, 1.41, 27.3], [-4.04, 7.04, 26.99], [-5.72, 1.42, 26.11], [-2.04, 7.03, 25.83], [-0.67, 1.41, 25.62], [-7.38, 7.04, 25.55], [-3.28, 1.41, 25.17], [-5.06, 7.04, 24.93], [-7.53, 1.42, 24.21], [-0.68, 7.01, 23.92], [-5.23, 1.42, 23.59], [-3.29, 7.02, 23.44], [-1.92, 1.42, 23.23], [-6.89, 7.04, 23.03], [-8.54, 1.4, 22.2], [-4.94, 7.07, 21.85], [-3.59, 1.42, 21.66], [-1.57, 7.16, 21.6], [-6.21, 1.43, 21.33], [-7.87, 7.09, 20.93]], "largest_force_eV_per_A": 0.021}, "notes_on_the_results": {"warnings": ["Sb has few states at its Fermi level, which its faces, strain or doping can therefore move, and it's calculated without spin–orbit coupling.", "The joined cell has rearranged, moving an atom of Sb in Sb by 1.7 Å, and another search could end elsewhere."]}, "run_times": ["structure search with the learned potential PET-MAD and D3 (104 atoms): 345 s on 16 vCPUs (AMD EPYC).", "r²SCAN+rVV10 relaxation of a slab in our DFT code, 7 runs (32 to 104 atoms): 28 to 234 s each on 16 vCPUs (AMD EPYC, Intel Xeon).", "r²SCAN+rVV10 single point of a slab in our DFT code, 3 runs (104 atoms): 258 to 353 s each on 60 vCPUs (AMD EPYC, Intel Xeon).", "r²SCAN+rVV10 single point of a slab in our DFT code, 4 runs (32 to 72 atoms): 68 to 346 s each on 16 vCPUs (AMD EPYC, Intel Xeon)."]}